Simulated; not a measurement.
{"formula": "SrF2", "space_group": "Fm-3m", "property": "the band gap in LAK, TASK, mTASK or HLE17, semilocal stand-ins for a hybrid", "method": {"name": "a meta-GGA made for gaps, starting from the crystal as relaxed in r²SCAN", "program": "VASP 6.6.1", "settings": {"functional": "TASK"}, "run_in": "TASK", "in_general": "Each meta-GGA is self-consistent on the ground state's structure and magnetic order, without spin–orbit coupling. In our tests against measured gaps, mean errors for s–p semiconductors and wide-gap insulators were: TASK +0.1 and −0.5 eV, mTASK +0.4 and +0.5, LAK −0.2 and −2.4, HLE17 −0.3 and −1.7, and r²SCAN −0.6 and −2.5. All were low for oxides with empty d shells, and TASK averaged −0.7 in oxides and fluorides. VASP gives the levels, and our own scripts find the band edges. Any check in GPAW calls Libxc through a wrapper of our own for LAK and HLE17, and makes some of its PAW files afresh."}, "structure": {"cell": {"a": 5.791}, "sites": [["Sr", "4a", 0, 0, 0], ["F", "8c", 0.25, 0.25, 0.25]], "relaxed_in": "r²SCAN", "starting_structure": "a measured one from the Crystallography Open Database"}, "values": {"band_gap_in_TASK_in_eV": 10.56, "excess_of_the_least_direct_gap_over_the_band_gap_in_TASK_in_eV": 0.09}, "notes_on_the_results": {"notes": ["Band gap in TASK, by VASP, on the structure that r²SCAN gave: 10.56 eV, indirect, from X to Γ. The least direct gap is 10.65 eV, at Γ.", "Band gap in r²SCAN itself, by our DFT code in the ground state: 7.60 eV, indirect, from X to Γ."]}, "run_times": {"this_calculation": ["VASP, TASK ground state and band-edge search (3 atoms, 6×6×6 k-mesh): 26 s on 16 vCPUs (AMD EPYC)."]}}